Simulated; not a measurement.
{"formula": "BaAg4Ge2", "space_group": "Cmmm", "property": "Bader charges", "method": {"name": "r²SCAN, with Bader's analysis of the density", "program": "our DFT code", "known_error": "In our tests on over 100 crystals, our DFT code's and VASP's mean charges of an element differed by 0.01 e in the median, and by about 0.3 e at most, in perchlorates, where our DFT code's match a calculation with all the electrons."}, "notes": ["A Bader charge is not an oxidation state: in a salt it's usually smaller, and in an alloy it also counts how the atoms share the space.", "Our own script averages the atoms' charges, and gives any maximum of the density on a bond between two like atoms of a non-metal or metalloid to those atoms.", "Electrons between the atoms, as in an electride, count as an atom's unless the density has a maximum there."], "values": {"mean_charges_e": {"Ba": 1.28, "Ag": -0.14, "Ge": -0.36}, "mean_basin_volumes_Å3": {"Ba": 25.8, "Ag": 20.2, "Ge": 22.0}}, "structure": {"cell": {"a": 4.595, "b": 14.159, "c": 4.625}, "sites": [["Ba", "2a", 0, 0, 0], ["Ag", "4i", 0, 0.3121, 0], ["Ag", "4j", 0, 0.1881, 0.5], ["Ge", "4j", 0, 0.4085, 0.5]], "relaxed_in": "r²SCAN", "starting_structure": "a calculated one from the Alexandria database"}, "ground_state": {"method": "r²SCAN", "program": "our DFT code", "energy_above_hull_meV_per_atom": 51, "magnetic_order": "none"}, "run_times": {"this_property": ["Our DFT code, r²SCAN single point with Bader charges (7 atoms, 576 k-points): 31 s on 4 vCPUs (AMD EPYC)."]}}